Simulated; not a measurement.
{"formula": "HfNi4Ga3", "space_group": "P4/mmm", "property": "relaxed structure and formation energy", "method": {"name": "r²SCAN", "program": "dft", "known_error": "On alloys and other crystals with few anions or none in our tests, it missed measured formation enthalpies by 0.05 eV per atom and volumes by 1.5% on average. Its competing phases and elements may have used any of our builds. Put on one zero, their energies agreed within 0.13 meV per atom in nine of ten, but about one magnetic run in fifty ended in another state."}, "notes": ["A learned potential took the relaxation's first steps, and DFT finished it. No distortion of lower symmetry was looked for, except any that an order of spins or orbitals brings, so the crystal may be unstable against one.", "The values with spin–orbit coupling rest on a further run, with no atom moved. All the others leave it out.", "The hull is built from a list of measured and predicted phases of these elements, in the same method. Most of those were relaxed by a learned potential and then loosely by DFT, which in a few left the potential's cell as it was.", "In our tests the cohesive energies of 22 transition metals missed by 0.4 eV per atom on average, and a compound carries its elements' errors in proportion.", "The states at the Fermi level are averaged over about 0.1 eV.", "A label such as Ga1 counts that element's sites, in the structure's order.", "The formation energy is relative to hcp Hf, ferromagnetic fcc Ni and α-Ga.", "Our list of phases has no other structure of this formula, so none was compared."], "values": {"formation_energy_eV_per_atom": -0.429, "energy_above_hull_meV_per_atom": 77, "cohesive_energy_eV_per_atom": 4.62, "band_gap_eV": 0.0, "states_at_fermi_level_per_eV_per_atom": 0.47, "unenhanced_sommerfeld_coefficient_mJ_per_K2_per_mol_of_atoms": 1.1, "density_g_per_cm3": 10.03, "volume_Å3_per_atom": 12.88, "magnetic_order": "none", "formation_energy_with_spin_orbit_eV_per_atom": -0.43, "band_gap_with_spin_orbit_eV": 0.0, "states_at_fermi_level_with_spin_orbit_per_eV_per_atom": 0.47, "dimensions_of_bonding": 3, "is_polar": false, "nearest_neighbours_Å": {"Ni–Ga": 2.5, "Hf–Ni": 2.62}, "neighbours": {"Hf": "8 Ni at 2.62 Å and 6 Ga (4 at 2.94 and 2 at 2.99 Å)", "Ni": "6 Ga (4 at 2.50 and 2 at 2.62 Å), 2 Hf at 2.62 Å and 5 Ni (1 at 2.78 and 4 at 2.94 Å)", "Ga1": "8 Ni at 2.50 Å, 4 Ga at 2.94 Å and 2 Hf at 2.99 Å", "Ga2": "8 Ni at 2.62 Å, 4 Hf at 2.94 Å and 2 Ga at 2.99 Å", "Ga3": "8 Ni at 2.50 Å and 6 Ga (4 at 2.94 and 2 at 2.99 Å)"}, "lowest_mixture_of_other_formulas": [{"formula": "NiGa", "space_group": "P6/mmm", "share_of_atoms": 0.5, "formation_energy_eV_per_atom": -0.402, "structure_is_by_analogy": true}, {"formula": "Ni2HfGa", "space_group": "P6_3/mmc", "share_of_atoms": 0.5, "formation_energy_eV_per_atom": -0.61, "structure_is_from": "Alexandria"}], "energy_above_that_mixture_meV_per_atom": 77}, "structure": {"cell": {"a": 4.154, "c": 5.973}, "sites": [["Hf", "1a", 0, 0, 0], ["Ni", "4i", 0, 0.5, 0.2673], ["Ga", "1b", 0, 0, 0.5], ["Ga", "1c", 0.5, 0.5, 0], ["Ga", "1d", 0.5, 0.5, 0.5]], "relaxed_in": "r²SCAN", "before_relaxation": {"source": "a calculated one from the Alexandria database", "space_group": "P4/mmm", "cell": {"a": 4.19, "c": 6.07}, "sites": [["Hf", "1a", 0, 0, 0], ["Ni", "4i", 0, 0.5, 0.2667], ["Ga", "1b", 0, 0, 0.5], ["Ga", "1c", 0.5, 0.5, 0], ["Ga", "1d", 0.5, 0.5, 0.5]]}}, "notes_on_the_results": {"notes": ["The NiGa in the mixture lies 41 meV per atom below a measured form, which is in space group Pm-3m (COD 1523760).", "The Ni₂HfGa in the mixture lies 56 meV per atom below a measured form, which is in space group Fm-3m (COD 1523077).", "No lower state came from starting with parallel or opposed spins."]}, "run_times": {"relaxation_and_ground_state": ["The learned potential PET-OMat, first guess at the structure, which DFT may not use (8 atoms): 8 s on 4 vCPUs (AMD EPYC).", "r²SCAN single point, 12 runs: from 8 s (8 atoms, 294 k-points, light settings) to 31 s (16 atoms, 144 k-points, spin-polarised, light settings) on 4 vCPUs (AMD EPYC), summing to 3.1 min.", "r²SCAN relaxation (8 atoms, 384 k-points, 5 steps): 14 s on 4 vCPUs (AMD EPYC).", "r²SCAN relaxation (8 atoms, 864 k-points, 4 steps): 11 s on 16 vCPUs (AMD EPYC).", "r²SCAN single point with band energies (8 atoms, 490 k-points, bands at 207 k-points): 18 s on 4 vCPUs (AMD EPYC).", "r²SCAN single point with density of states (8 atoms, 245 k-points, 1,960-point k-mesh for the density of states): 12 s on 4 vCPUs (AMD EPYC).", "r²SCAN+SOC single point with density of states (8 atoms, 245 k-points, 1,960-point k-mesh for the density of states): 25 s on 16 vCPUs (AMD EPYC).", "Together these used 26 vCPU-minutes."]}}